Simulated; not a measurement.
{"property": "binding of a point defect to a dislocation", "host": "GaAs", "host_structure": "zinc-blende", "dislocation": "Lomer edge dislocation", "burgers_vector": "1/2⟨110⟩, 4.01 Å long", "line": "⟨110⟩", "glide_plane": "{001}", "core": "Ga core", "form": "5/7 ring (rings as seen along the line)", "defect": "Te in place of As", "series": ["Substitutes for As, and its vacancy, at the Lomer edge dislocation (Ga core) in GaAs, by defect", "Te in place of As at the dislocations of GaAs, by dislocation"], "definition": "The defect's energy in the perfect crystal less that at its best place found at the core, each over the same cell without it, so that a positive value means attraction. The defect is defined by the atoms added and removed, and may take any shape. The main value has the Fermi level 47% of the way up each method's own gap, which is about as near to the middle as the clean cores stay neutral in HSE06, and on each side the charge that HSE06 makes stable there, among those found. The cores' own bands keep their filling.", "cell": "A periodic cell of 560 atoms, 16.0 Å long along the line, has two straight dislocations of opposite sign. Each lies 20 Å from the nearest other, and the cell was strained to cancel its mean stress, except along the line. The two cores are chemically unlike, and can carry opposite charges, which shifts each one's electrostatic potential. One dislocation takes the defect.", "method": "Plane-wave PAW DFT in our DFT code, at 0 K, with no vibrations or spin–orbit coupling. Every run has a cutoff of 330 eV (the middle of its fade, and below the program's default for many elements), with our DFT code's larger frozen core for As, and Gaussian smearing of 0.01 eV. r²SCAN relaxed the structures, at its own lattice. The values in HSE06 and a dielectric-dependent r²SCAN hybrid (8.6% exact exchange, which is 1/ε∞ in r²SCAN) are single points on those. Each supercell's energy follows our DFT code's search for lower electronic states, magnetic ones included. The reference is a perfect supercell of 576 atoms with the same length along the line. Forces are under 0.02 eV/Å, at the k-point (¼, ¼, ¼). Charged cells have Kumagai and Oba's correction, with r²SCAN's static permittivity (a mean of 13.7), and the two cells are aligned by the potential at the atoms farthest from the cores. A charge counts only where our own test finds its carriers bound to the defect, and not spread through the cell or along a core. A carrier that only a hybrid's own relaxation would trap is missed.", "search": "At the core the learned potential PET-MAD made 55 relaxations, from unlike sites and from random leaps. At each charge of the main search another learned potential relaxed 34 starts. DFT relaxed 12 structures: the lowest of those and some sites picked for their strain or bonding, and at other charges its own lowest and some with a bond opened. The perfect crystal was searched likewise, with 3 in DFT.", "known_errors": "This kind of calculation missed its small check against measurements. In Si, r²SCAN binds neutral O 44% and neutral B 90% more strongly than measured, and neutral Au 53% more weakly, though measurements average over sites. A weaker check of sites, mostly against images of nitride alloys, passed with 9 of 10: in eight cases in GaN, AlN and diamond (four from one experiment) r²SCAN puts the solute on the observed side of the core, as its size alone would, and in GaN it picks the dislocation that gathers more Al, but not the one that gathers more Mg. Binding energies in other hosts, and the charge levels, are unchecked. In 15 repeats, a cell with 1.8 times the atoms changed r²SCAN's binding by 0.025 eV (3%) on average, and by up to 0.08 eV (20%) for a charged dopant in GaAs. In 5, a longer line changed it by 0.016 eV (1%) on average. In 29 random cases, two searches from different seeds, one twice as wide and neither with exchanges of atoms, gave main values within 0.05 eV in 25. For a vacancy and an interstitial in SiC they differed by 0.6 and 0.7 eV (19 and 66%). In 6 cases the energy at some charge differed by over 0.1 eV, so the other charges and the levels are less sure. On 67 bindings in 14 semiconductors, r²SCAN in VASP differed by 0.024 eV (2%) on average, and at most by 0.18 eV (43%), for Cu in InP. That leaves out five in which VASP ended in another spin state, and those in which it gave no value. In 58 tests of r²SCAN, PBEsol and RPBE on small cells, these settings gave forces within 0.5% of those at 600 eV with the default cores.", "doubts": ["A charged defect's binding here includes the electrostatic potential of a charged line, which depends on the distance to the other core, and in a real crystal on its screening.", "Some of these results are doubtful; see the notes after them."], "charge": {"at_the_core": 1, "in_the_perfect_crystal": 1}, "binding_energy_eV": {"r²SCAN": 0.82, "HSE06": 0.79, "dielectric-dependent r²SCAN hybrid": 0.85}, "agreement": "All find attraction. They span 0.06 eV, or 7% of their mean size.", "by_charge": {"+1": {"r²SCAN at the core": "4 Ga at 2.74–3.04 Å, 0.0 μB", "r²SCAN in the perfect crystal": "4 Ga at 2.68–2.69 Å, 0.0 μB", "binding_eV": {"r²SCAN": 0.82, "HSE06": 0.79}}, "0": {"r²SCAN at the core": "leaves electrons in a band", "r²SCAN in the perfect crystal": "leaves electrons in a band"}, "−1": {"r²SCAN at the core": "leaves electrons in a band", "r²SCAN in the perfect crystal": "leaves electrons in a band"}}, "charge_levels": {"about": "Transitions between the charges that count, in eV above the perfect crystal's valence edge, so with no shallow, hydrogen-like ones. HSE06 has only the charges that r²SCAN makes stable in or near its gap, at the core or in the crystal. The core's are given only within the window in which the clean core stays neutral, as judged by the clean array's bands and by opening a bond to trap two carriers.", "r²SCAN": {"crystal's_gap": 0.96, "in_the_perfect_crystal": "none found", "window": [0.24, 0.37], "at_the_core": "none found", "binding_eV_with_the_Fermi_level_at_the_window's_ends": [0.82, 0.82]}, "HSE06": {"crystal's_gap": 1.36, "in_the_perfect_crystal": "none found", "window": [0.28, 0.69], "at_the_core": "none found", "binding_eV_with_the_Fermi_level_at_the_window's_ends": [0.79, 0.79]}}, "by_place": {"about": "r²SCAN's binding at each unlike place that it relaxed, with the charge +1 there and in the perfect crystal. ", "columns": ["x from the core's middle (Å)", "y", "the clean site's volume (% over the crystal's)", "nearest atoms", "binding (eV)"], "rows": [[0.0, 2.6, 23.7, "4 Ga at 2.74–3.04 Å", 0.82], [-2.9, 0.2, 2.6, "4 Ga at 2.63–2.87 Å", 0.48], [-1.9, -2.9, -6.0, "4 Ga at 2.58–2.69 Å", 0.46], [-4.4, 3.0, 4.9, "4 Ga at 2.70–2.85 Å", 0.37], [0.0, -5.8, -7.2, "4 Ga at 2.59–2.63 Å", 0.12], [9.9, -8.3, -0.1, "4 Ga at 2.65–2.70 Å", 0.0, "between the dislocations"]]}, "structures_in_r²SCAN": {"about": "Of the main states. Atoms are given in Å from the guest, with z along the line, and at the core y normal to {001}. The crystal's nearest neighbours are 2.45 Å apart. A Löwdin charge depends on its basis, and suits only a comparison of the two places.", "clean_core": {"period_ang": 4.01, "in_8.02_ang_of_line": {"rings_of_3_4_5_or_7_atoms": {"5": 4, "7": 4}, "atoms_without_their_four_usual_neighbours": {"Ga bonded to 3 As and 1 Ga": 4}}, "shortest_and_longest_bonds_ang": {"Ga–As": [2.37, 2.71], "Ga–Ga": [2.43, 2.44]}, "least_and_greatest_bond_angle_deg": [98, 133]}, "at_the_core": {"ang_from_the_core's_middle": 2.6, "side": "away from the extra half-plane (stretched)", "clean_site's_Voronoi_volume_percent_over_the_crystal's": 23.7, "clean_site's_neighbours": {"Ga": 4}, "electron's_potential_energy_at_the_clean_site_over_the_far_atoms'_eV": -0.01, "nearest_atoms": "4 Ga at 2.74–3.04 Å", "ang_off_its_site": 0.05, "host_atoms_that_moved_over_0.3_bonds": 0, "Lowdin_charge_e": 0.16, "moment_added_to_the_cell_muB": 0.0, "charge_correction_eV": 0.05, "atoms": ["Te 0.00 0.00 0.00", "Ga 0.00 1.70 2.16", "Ga 0.00 1.70 -2.16", "Ga 2.74 -1.27 0.00", "Ga -2.75 -1.28 0.00", "As 0.00 0.05 -4.03", "As 0.00 0.05 4.03", "As 2.06 3.18 2.01", "As 2.06 3.18 -2.01", "As -2.06 3.18 -2.01", "As -2.06 3.18 2.02", "As 2.91 -2.57 2.05", "As 2.91 -2.57 -2.05", "As -2.92 -2.57 -2.05", "As -2.92 -2.57 2.05"]}, "in_the_perfect_crystal": {"nearest_atoms": "4 Ga at 2.68–2.69 Å", "ang_off_its_site": 0.0, "host_atoms_that_moved_over_0.3_bonds": 0, "Lowdin_charge_e": 0.3, "moment_added_to_the_cell_muB": 0.0, "charge_correction_eV": 0.06, "atoms": ["Te 0.00 0.00 0.00", "Ga -1.27 0.90 2.19", "Ga -1.27 0.90 -2.19", "Ga 2.53 0.90 0.00", "Ga 0.00 -2.69 0.00", "As 0.01 -0.01 4.05", "As 0.01 -0.01 -4.05", "As 1.18 -3.30 2.03", "As -2.35 -3.30 0.00", "As 1.18 -3.30 -2.04", "As 3.51 -0.01 -2.04", "As 3.51 -0.01 2.04", "As -3.52 -0.01 -2.02", "As -3.52 -0.01 2.02", "As -1.17 3.32 2.02", "As 2.33 3.32 0.00", "As -1.17 3.32 -2.02"]}}, "notes_on_the_results": {"doubts": ["In r²SCAN the clean cell would itself take up charge at that Fermi level, so the neutral line isn't the true reference there.", "So whatever happens over about 5 Å from a core may owe more to the cell than to a lone dislocation."]}, "run_times": ["r²SCAN relaxation of the host alone in the dipole's cell, with a search for lower electronic states, in our DFT code (560 atoms): 49 s on one H200.", "a search of a defect's sites and shapes, with the learned potential PET-MAD, 2 runs (560 to 576 atoms): 187 to 210 s each on 16 vCPUs (AMD EPYC).", "r²SCAN relaxation of the defect in the dipole's cell, with a search for lower electronic states, in our DFT code, 12 runs (560 atoms): 48 to 90 s each on one H100.", "relaxations with a learned potential, and not DFT, 6 runs (560 to 576 atoms): 4 to 7 s each on one shared H100.", "HSE06 single point of the defect in the dipole's cell, with a search for lower electronic states, in our DFT code (560 atoms): 109 s on one H100.", "HSE06 single point of the host alone in the dipole's cell, with a search for lower electronic states, in our DFT code (560 atoms): 83 s on one H200.", "r²SCAN relaxation of carriers that the clean core traps, in the dipole's cell, with a search for lower electronic states, in our DFT code, 2 runs (560 atoms): 45 to 52 s each on one H200.", "HSE06 single point of carriers that the clean core traps, in the dipole's cell, with a search for lower electronic states, in our DFT code (560 atoms): 82 s on one H200.", "dielectric-dependent r²SCAN hybrid single point of the defect in the dipole's cell, with a search for lower electronic states, in our DFT code (560 atoms): 131 s on one H100.", "dielectric-dependent r²SCAN hybrid single point of the host alone in the dipole's cell, with a search for lower electronic states, in our DFT code (560 atoms): 116 s on one H200.", "r²SCAN relaxation of the host alone in the perfect supercell, with a search for lower electronic states, in our DFT code (576 atoms): 41 s on one H100.", "r²SCAN relaxation of the defect in the perfect supercell, with a search for lower electronic states, in our DFT code, 2 runs (576 atoms): 46 to 58 s each on one H200.", "r²SCAN relaxation of the defect in the perfect supercell, with a search for lower electronic states, in our DFT code (576 atoms): 104 s on one H100.", "HSE06 single point of the defect in the perfect supercell, with a search for lower electronic states, in our DFT code (576 atoms): 104 s on one H200.", "HSE06 single point of the host alone in the perfect supercell, with a search for lower electronic states, in our DFT code (576 atoms): 87 s on one H200.", "dielectric-dependent r²SCAN hybrid single point of the defect in the perfect supercell, with a search for lower electronic states, in our DFT code (576 atoms): 125 s on one H200.", "dielectric-dependent r²SCAN hybrid single point of the host alone in the perfect supercell, with a search for lower electronic states, in our DFT code (576 atoms): 114 s on one H200."]}